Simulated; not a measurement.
{"property": "core-level binding energies and their shifts (XPS)", "surface": "hydroxylated monoclinic HfO₂(-111), with 2.3 terminal OH and 2.3 bridging OH per nm²", "species": "What this step leaves on the surface.", "step": "Neutral ligand's displacement, on hydroxylated monoclinic HfO₂(-111), with 2.3 terminal OH and 2.3 bridging OH per nm²: a surface O displaces CO from Cr(CO)₆", "equation": "Cr(CO)₆ → Cr(CO)₅* + CO", "notation": "A star marks what is bound to the surface. CO is carbonyl.", "molecules": ["Cr(CO)₆, hexacarbonylchromium", "CO, carbon monoxide"], "structure_from": "r²SCAN+rVV10 in our DFT code relaxed it, after a search with a learned potential. In that functional the step's energy is +0.12 eV, where a negative one is downhill. That doesn't show that the step occurs, and the product may have lower forms.", "series": ["Core levels after a step on several surfaces: a surface X displaces CO from Cr(CO)₆, changing the surface", "Core levels after a step on hydroxylated monoclinic HfO₂(-111), with 2.3 terminal OH and 2.3 bridging OH per nm²: a surface O displaces CO from M(CO)₆, changing the central atom M"], "slab": "The slab was cut from the bulk crystal, with 3 trilayers, of which the lowest is held. Water was split on it, at places that were sought with the learned potential PET-MAD and ranked in r²SCAN+rVV10. Its back has the same ending, which is held too. Here its cell has 83 O, 36 Hf, 12 H, Cr and 5 C in all, on 1.31 nm², which makes 0.76 of the added species per nm². A terminal OH can lean over to bridge two Hf at almost no change of energy, so an adsorbate can move it. On the like face of ZrO₂ every OH is bridging.", "definition": "A binding energy is the energy that takes one electron out of that atom's core shell, with the other electrons relaxed and the nuclei held, as in the main line of an X-ray photoelectron spectrum (XPS). It counts from the clean face's vacuum level, with the substrate's own lines held where they are on the clean face, as spectra are aligned in practice. A measured spectrum counts from the sample's Fermi level, and so lies several eV lower, so it's the distances between the lines here, the substrate's included, that compare with one. A shift is this line less the other, so that a positive one is a higher binding energy. Its initial-state part is the change in the depth of the shell's Kohn–Sham level without a hole, and its final-state part is the rest, which is negative where the hole is better screened. Satellites, multiplets and vibrations are left out.", "method": "Plane-wave PAW DFT in VASP 6.6.1, in r²SCAN, HSE06 and PBEsol, all on that one structure, with a cutoff of 450 eV, real-space projectors, Gaussian smearing of 0.05 eV, the Γ point, and the Coulomb kernel cut off across the vacuum. The PAW files are O, Hf_sv_GW, H, Cr_sv and C. Each energy is the difference of two self-consistent total energies, with and without the hole (ΔSCF). The hole is spherical and has no spin, and the rest of the core is frozen. The runs have no spin. The electron leaves the slab. Our own classical correction turns the thin slab, with a hole in every cell, into a thick solid with one hole. It treats the hole as a charge in a layered dielectric (after Komsa and Pasquarello, Phys. Rev. Lett. 110, 095505, 2013), whose permittivity is the slab's own answer to a field in r²SCAN. With a hole the bands' fillings are held, with few or no empty bands, so VASP's warnings of too few bands and of their order are expected. The energy is minimised until a step gains under 3 meV, or for at most 16 steps (twice, if those still gain over 30), in PBEsol from the ground state's orbitals, and then in each other functional from the last one's. That aims at the state which grows out of the ground state, though where the hole pulls an empty level down, electrons can drift into it. Charges are Bader's, from critic2, and count the hole's own. They're only a rough guide to a shift, since a hole makes its atom's basin swell, and the border between two atoms of one element moves easily. So a species' gain of Bader electrons overstates what the hole draws from the slab, most of all where its atom is bonded to the surface. A bond here is a distance within about 0.4 Å of the sum of two covalent radii.", "scale": "The calculation gives only differences, so each functional is made to match one measured line of each element, which no shift depends on: Cr 2p3/2 at 574.26 eV from the Fermi level in chromium (as given by NIST Technical Note 1289), with HSE06 made to match r²SCAN on Cr(CO)6 gas instead; O 1s at 539.9 eV in H2O gas (as given by Ozaki et al., 2016); C 1s at 290.84 eV in CH4 gas (as given by Wang and Chong, 2025); Hf 4f7/2 at 14.2 eV from the Fermi level in hafnium (as given by the X-Ray Data Booklet), with HSE06 made to match r²SCAN on HfCl4 gas instead. ", "known_errors": "Our lab check was on OH, water and small molecules on oxides, half of them on TiO₂. r²SCAN missed 14 measured shifts between two lines of one element in one sample by 0.30 eV on average, or 11% of their mean size (HSE06 by 0.31 eV and PBEsol by 0.29 eV), and by 1.1 at most, and had the right sign in 14 of the 14 of 0.2 eV or more. It missed 4 distances between lines of unlike elements by 0.34 eV on average, or 0.16% (HSE06 by 0.26 eV and PBEsol by 0.53 eV), and by 0.5 at most. That met our own marks. It had no case like this one, with such a species on this sort of substrate, so these values' errors may be larger. A transition metal's own line in a compound is less sure: r²SCAN missed 6 measured shifts of Ti, Cr, Fe and Co between gases by 0.45 eV on average, or 18% (HSE06 by 0.30 eV). The scale of Cr and Hf is set in a metallic crystal, and carries over to other materials less well. On such scales r²SCAN's binding energies of gases were off from measurements by -0.1 to +0.1 eV for Sn, -1.2 to -0.3 eV for Ti, -1.1 to -0.3 eV for Cr, +0.3 to +0.4 eV for Fe and +0.2 to +0.9 eV for Co (at most 0.3%), and no other element was tested. A distance between such a line and another element's has that error too, and shifts between like compounds should be surer. On the molecules by which we chose the PAW files, r²SCAN's shifts differed on average from those of all-electron PySCF, whose whole core relaxes, by 0.07 eV for Cr (1%; 2 molecules; 0.01 eV in the final-state part alone), 0.03 eV for O (2%; 8 molecules; 0.05 eV in the final-state part alone), 0.05 eV for C (1%; 10 molecules; 0.03 eV in the final-state part alone) and 0.04 eV for Hf (2%; 3 molecules; 0.25 eV in the final-state part alone). In tests on a few insulators and semiconductors, a line moved by 0.03 eV on average and 0.16 at most with the holes twice as far apart, at the same coverage (21 holes, in PBEsol); by 0.03 eV on average and 0.10 at most with a thicker slab (9 holes, in PBEsol); by 0.01 eV on average and 0.08 at most with a finer k-mesh (15 holes, in PBEsol); by 0.03 eV on average and 0.13 at most with a cutoff of 600 eV and exact projectors (9 holes, in r²SCAN). Between our thin slabs of one compound, the distance of the substrate's own lines from each other varies by up to about 0.4 eV (0.7 in SrTiO₃). No shift of a surface species from a free molecule was checked against measurements, and such a one also has the error of the face's vacuum level. The lines are for this coverage, and include the field of the species in the other cells. In three PBEsol tests outside metals, a quarter of the coverage moved a line by 0.14 to 0.37 eV, or 14 to 27% of the species' change to the vacuum level. A line also depends on its structure: bonds 0.02 Å shorter moved one molecule's Hf 4f by 0.22 eV.", "substrate": {"about": "Its own lines are of a hole on one atom near the clean slab's middle, which is only 5 Å under its outermost atoms, moved by their initial-state shifts to the mean of that element's atoms there.", "binding_energy_eV": {"Hf 4f7/2": {"r²SCAN": 21.33, "HSE06": 21.31, "PBEsol": 20.97}, "O 1s": {"r²SCAN": 535.2, "HSE06": 535.2, "PBEsol": 535.35}}, "standard_deviation_of_those_atoms'_levels_in_r²SCAN_eV": {"Hf": 0.05, "O": 0.21}, "electronic_permittivity_in_the_slab's_middle_in_r²SCAN": 4.5, "change_of_the_vacuum_level_from_the_clean_face's_in_r²SCAN_eV": 0.3}, "lines": [{"line": "Cr 2p3/2", "atom": "Cr1", "which_is": "Cr in C5CrO5, bonded to 5 C, and to O of the surface", "atoms_like_it_with_itself": 1, "bond_lengths_ang": {"C": [1.83, 1.83, 1.84, 1.93, 1.93], "surface O": [2.17]}, "height_over_the_clean_face's_outermost_heavy_atom_ang": 1.9, "binding_energy_eV": {"r²SCAN": 580.34, "HSE06": 580.41, "PBEsol": 580.31}, "shifts": [{"from": "free Cr(CO)6's Cr bonded to 6 C", "eV": {"r²SCAN": -1.32, "HSE06": -1.26, "PBEsol": -1.38}, "initial-state_part_in_r²SCAN_eV": -0.32, "final-state_part_in_r²SCAN_eV": -1.0}], "in_r²SCAN": {"bader_charge_without_and_with_the_hole_e": [1.27, 1.07], "species'_gain_of_bader_electrons_with_the_hole": 0.17, "correction_for_the_hole's_images_already_included_eV": 2.89}}, {"line": "O 1s", "atom": "O2", "which_is": "O in C5CrO5, bonded to C, and to Hf of the surface", "atoms_like_it_with_itself": 2, "bond_lengths_ang": {"C": [1.17], "surface Hf": [2.51]}, "height_over_the_clean_face's_outermost_heavy_atom_ang": 0.9, "doubt": "Its energy was slow to settle, probably as electrons drifted into a level that the hole pulls down. So every functional's value may include some or all of that transfer, and a measured line may be split, or lie higher. ", "binding_energy_eV": {"r²SCAN": 538.55, "HSE06": 538.55, "PBEsol": 538.5}, "shifts": [{"from": "the substrate's own line", "eV": {"r²SCAN": 3.34, "HSE06": 3.35, "PBEsol": 3.15}, "initial-state_part_in_r²SCAN_eV": 2.74, "final-state_part_in_r²SCAN_eV": 0.6}, {"from": "free Cr(CO)6's O bonded to C", "eV": {"r²SCAN": -1.36, "HSE06": -1.36, "PBEsol": -1.4}, "initial-state_part_in_r²SCAN_eV": -0.15, "final-state_part_in_r²SCAN_eV": -1.21}], "in_r²SCAN": {"bader_charge_without_and_with_the_hole_e": [-1.22, -0.74], "species'_gain_of_bader_electrons_with_the_hole": 0.15, "correction_for_the_hole's_images_already_included_eV": 2.83}}, {"line": "C 1s", "atom": "C3", "which_is": "C in C5CrO5, bonded to O and Cr", "atoms_like_it_with_itself": 1, "bond_lengths_ang": {"O": [1.15], "Cr": [1.84]}, "height_over_the_clean_face's_outermost_heavy_atom_ang": 3.5, "doubt": "Its energy was slow to settle, probably as electrons drifted into a level that the hole pulls down. So every functional's value may include some or all of that transfer, and a measured line may be split, or lie higher. ", "binding_energy_eV": {"r²SCAN": 291.8, "HSE06": 292.21, "PBEsol": 291.77}, "shifts": [{"from": "free Cr(CO)6's C bonded to O and Cr", "eV": {"r²SCAN": -1.76, "HSE06": -1.72, "PBEsol": -1.79}, "initial-state_part_in_r²SCAN_eV": -0.73, "final-state_part_in_r²SCAN_eV": -1.03}], "in_r²SCAN": {"bader_charge_without_and_with_the_hole_e": [0.89, 0.32], "species'_gain_of_bader_electrons_with_the_hole": 0.16, "correction_for_the_hole's_images_already_included_eV": 2.95}}, {"line": "C 1s", "atom": "C4", "which_is": "C in C5CrO5, bonded to O and Cr", "atoms_like_it_with_itself": 4, "bond_lengths_ang": {"O": [1.14], "Cr": [1.93]}, "height_over_the_clean_face's_outermost_heavy_atom_ang": 2.6, "doubt": "Its energy was slow to settle, probably as electrons drifted into a level that the hole pulls down. So every functional's value may include some or all of that transfer, and a measured line may be split, or lie higher. ", "binding_energy_eV": {"r²SCAN": 292.37, "HSE06": 292.82, "PBEsol": 292.32}, "shifts": [{"from": "free Cr(CO)6's C bonded to O and Cr", "eV": {"r²SCAN": -1.19, "HSE06": -1.1, "PBEsol": -1.24}, "initial-state_part_in_r²SCAN_eV": -0.21, "final-state_part_in_r²SCAN_eV": -0.98}], "in_r²SCAN": {"bader_charge_without_and_with_the_hole_e": [0.96, 0.43], "species'_gain_of_bader_electrons_with_the_hole": 0.15, "range_of_the_like_atoms'_initial-state_shifts_from_this_one_eV": [-0.05, 0.08], "correction_for_the_hole's_images_already_included_eV": 2.91}}, {"line": "O 1s", "atom": "O5", "which_is": "O in C5CrO5, bonded to C", "atoms_like_it_with_itself": 1, "bond_lengths_ang": {"C": [1.15]}, "height_over_the_clean_face's_outermost_heavy_atom_ang": 4.6, "doubt": "Its energy was slow to settle, probably as electrons drifted into a level that the hole pulls down. So every functional's value may include some or all of that transfer, and a measured line may be split, or lie higher. ", "binding_energy_eV": {"r²SCAN": 538.11, "HSE06": 538.14, "PBEsol": 538.06}, "shifts": [{"from": "the substrate's own line", "eV": {"r²SCAN": 2.9, "HSE06": 2.95, "PBEsol": 2.72}, "initial-state_part_in_r²SCAN_eV": 2.02, "final-state_part_in_r²SCAN_eV": 0.88}, {"from": "free Cr(CO)6's O bonded to C", "eV": {"r²SCAN": -1.81, "HSE06": -1.76, "PBEsol": -1.84}, "initial-state_part_in_r²SCAN_eV": -0.87, "final-state_part_in_r²SCAN_eV": -0.94}], "in_r²SCAN": {"bader_charge_without_and_with_the_hole_e": [-1.16, -0.68], "species'_gain_of_bader_electrons_with_the_hole": 0.15, "correction_for_the_hole's_images_already_included_eV": 3.01}}, {"line": "O 1s", "atom": "O6", "which_is": "O in C5CrO5, bonded to C", "atoms_like_it_with_itself": 2, "bond_lengths_ang": {"C": [1.14]}, "height_over_the_clean_face's_outermost_heavy_atom_ang": 2.9, "doubt": "Its energy was slow to settle, probably as electrons drifted into a level that the hole pulls down. So every functional's value may include some or all of that transfer, and a measured line may be split, or lie higher. ", "binding_energy_eV": {"r²SCAN": 538.86, "HSE06": 538.95, "PBEsol": 538.78}, "shifts": [{"from": "the substrate's own line", "eV": {"r²SCAN": 3.65, "HSE06": 3.75, "PBEsol": 3.43}, "initial-state_part_in_r²SCAN_eV": 2.83, "final-state_part_in_r²SCAN_eV": 0.82}, {"from": "free Cr(CO)6's O bonded to C", "eV": {"r²SCAN": -1.05, "HSE06": -0.96, "PBEsol": -1.12}, "initial-state_part_in_r²SCAN_eV": -0.06, "final-state_part_in_r²SCAN_eV": -0.99}], "in_r²SCAN": {"bader_charge_without_and_with_the_hole_e": [-1.14, -0.68], "species'_gain_of_bader_electrons_with_the_hole": 0.14, "correction_for_the_hole's_images_already_included_eV": 2.92}}, {"line": "O 1s", "atom": "O7", "which_is": "surface O bonded to H and Hf, and to Cr of the species", "atoms_like_it_with_itself": 1, "bond_lengths_ang": {"H": [0.97], "Hf": [2.15], "species Cr": [2.17]}, "hydrogen_bonds": ["accepted from O, 1.91 Å from the H"], "height_over_the_clean_face's_outermost_heavy_atom_ang": 0.1, "binding_energy_eV": {"r²SCAN": 536.49, "HSE06": 536.43, "PBEsol": 536.55}, "shifts": [{"from": "the substrate's own line", "eV": {"r²SCAN": 1.28, "HSE06": 1.24, "PBEsol": 1.2}, "initial-state_part_in_r²SCAN_eV": 0.59, "final-state_part_in_r²SCAN_eV": 0.69}], "in_r²SCAN": {"bader_charge_without_and_with_the_hole_e": [-1.3, -0.85], "correction_for_the_hole's_images_already_included_eV": 2.64}}, {"line": "Hf 4f7/2", "atom": "Hf8", "which_is": "surface Hf bonded to 6 O, and to O of the species", "atoms_like_it_with_itself": 2, "bond_lengths_ang": {"O": [2.0, 2.1, 2.12, 2.14, 2.16, 2.25], "species O": [2.52]}, "height_over_the_clean_face's_outermost_heavy_atom_ang": -1.9, "doubt": "Its energy was slow to settle, probably as electrons drifted into a level that the hole pulls down. So every functional's value may include some or all of that transfer, and a measured line may be split, or lie higher. ", "binding_energy_eV": {"r²SCAN": 21.48, "HSE06": 21.49, "PBEsol": 21.13}, "shifts": [{"from": "the substrate's own line", "eV": {"r²SCAN": 0.16, "HSE06": 0.18, "PBEsol": 0.16}, "initial-state_part_in_r²SCAN_eV": 0.13, "final-state_part_in_r²SCAN_eV": 0.03}], "in_r²SCAN": {"bader_charge_without_and_with_the_hole_e": [2.65, 2.79], "range_of_the_like_atoms'_initial-state_shifts_from_this_one_eV": [0.0, 0.15], "correction_for_the_hole's_images_already_included_eV": 2.41}}], "agreement_of_the_functionals": {"shifts_whose_sign_they_agree_on": 11, "shifts_whose_sign_they_disagree_on": 0, "their_mean_span": "0.13 eV, or 7% of the shifts' mean size"}, "clean_face's_top_atoms'_binding_energies_in_r²SCAN_eV": ["O bonded to H and Hf, 0.0 Å deep: 535.96", "Hf bonded to 7 O, 1.9 Å deep: 21.28", "Hf bonded to 7 O, 2.2 Å deep: 21.59", "O bonded to H and 2 Hf, 0.6 Å deep: 536.22", "O bonded to 3 Hf, 1.3 Å deep: 534.75", "O bonded to 3 Hf, 1.2 Å deep: 535.15", "Hf bonded to 6 O, 1.9 Å deep: 21.52", "O bonded to 4 Hf, 2.8 Å deep: 535.51", "O bonded to 3 Hf, 2.0 Å deep: 534.75", "O bonded to 3 Hf, 1.7 Å deep: 535.11", "O bonded to 3 Hf, 3.2 Å deep: 535.19"], "structure": {"about": "In Å, with z along the outward normal. The atoms with lines are numbered, and the rest of the species and the slab's nearest atoms follow.", "cell_ang": [[11.87, 0.0, 0.0], [-4.945, 11.033, 0.0], [0.0, 0.0, 26.0]], "atoms": ["Cr1 0.00 0.00 0.00", "O2 -2.33 -1.56 -1.06", "C3 -0.87 0.15 1.62", "C4 1.32 1.25 0.64", "O5 -1.42 0.25 2.62", "O6 1.41 -2.54 0.98", "O7 1.16 -0.12 -1.82", "Hf8 -1.85 1.77 -3.79", "O 2.03 2.04 1.05", "C -1.01 1.33 -0.74", "O -1.73 2.06 -1.29", "C 0.92 -1.58 0.61", "C -1.39 -1.02 -0.62", "H 2.09 -0.19 -1.59", "H 0.34 -1.81 -2.18", "O -1.77 1.51 -5.78", "O -3.08 0.20 -3.14", "O 0.20 2.31 -3.66", "O -2.26 3.82 -3.34", "Hf 1.27 0.47 -3.89", "O -0.70 -0.07 -3.74", "O -3.91 2.19 -4.58", "Hf -1.99 -1.69 -3.55", "H -3.81 3.48 -1.40", "O 3.33 0.10 -3.23", "O -0.21 -2.51 -2.59", "O -2.91 -3.60 -3.27", "O 1.72 -1.48 -4.58", "H -4.50 -3.80 -1.36", "O -4.59 3.54 -1.96", "Hf -3.55 2.32 -6.66", "Hf -4.85 0.21 -4.16", "Hf -4.33 4.15 -3.88"]}, "run_times": ["the ground state of a slab in VASP, in PBEsol and then r²SCAN and then HSE06, with its answer to a field (137 atoms): 4,531 s on 16 vCPUs (Intel Xeon).", "a core hole of a slab in VASP, in PBEsol and then r²SCAN and then HSE06, 8 runs (137 atoms): 2,456 to 3,401 s each on 16 vCPUs (AMD EPYC, Intel Xeon)."]}